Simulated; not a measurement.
{"formula": "BiCu3S3", "space_group": "P2_12_12_1", "property": "spin–orbit splittings at the band edges", "method": {"name": "r²SCAN with spin–orbit coupling", "program": "dft", "known_error": "In our tests on 11 semiconductors with no atom heavier than tellurium, r²SCAN's split-off energies were typically 5% under the measured ones (in Carrier and Wei, arXiv:cond-mat/0403409), while its gaps are usually too narrow, and its spin splittings have had only one test against measurement (Sakano et al., arXiv:1205.3005)."}, "notes": ["The bands, and so the gap, were made self-consistent with spin–orbit coupling, with no atom moved.", "Coordinates of k are in the reciprocal axes of the conventional cell.", "The remaining notes are on the crystal's structure and ground state.", "r²SCAN puts Cu's and Ag's filled d levels too high, so such a compound's gap is typically 0.6 to 1.1 eV too narrow, and can close.", "With spin–orbit coupling a gap in r²SCAN is usually too narrow, so it needn't be nearer the real one than the gap without."], "caution": "Some of these results are doubtful; see the notes after them.", "values": {"r²SCAN_gap_without_the_coupling_eV": 1.0, "r²SCAN_gap_with_the_coupling_eV": 0.61, "valence_top_at": "near k = (0, 0.08, 0)", "conduction_bottom_at": "near k = (0.36, 0.01, 0)", "valence_spin_splitting_meV": 8, "valence_spin_splitting_coefficient_α_eV_Å": 0.06, "conduction_spin_splitting_meV": 120, "conduction_spin_splitting_coefficient_α_eV_Å": 1.7}, "measured": ["Measured: band gap 1.2 eV (indirect, approximate, optical absorption).", "Measured: optical gap 1.45 eV (approximate value).", "Measured: optical gap 1.4 eV (direct forbidden Tauc fit, optical absorption)."], "structure": {"cell": {"a": 6.659, "b": 7.73, "c": 10.46}, "sites": [["Bi", "4a", 0.1232, 0.1961, 0.263], ["Cu", "4a", 0.0256, 0.5599, 0.5417], ["Cu", "4a", 0.0645, 0.1734, 0.5962], ["Cu", "4a", 0.1282, 0.3637, 0.9145], ["S", "4a", 0.0932, 0.8088, 0.4271], ["S", "4a", 0.1019, 0.8271, 0.0585], ["S", "4a", 0.118, 0.5514, 0.7491]], "relaxed_in": "r²SCAN", "starting_structure": "a measured one from the Crystallography Open Database"}, "ground_state": {"method": "r²SCAN", "program": "dft", "energy_above_hull_meV_per_atom": 12, "magnetic_order": "none"}, "notes_on_the_results": {"notes": ["In so narrow a gap the coupling may have inverted the bands, which this calculation doesn't check.", "r²SCAN's gap with the coupling, 0.61 eV, is well under HSE06's with spin–orbit coupling, 1.29, which can make the spin splittings many times too large.", "Without the coupling, neither edge is a threefold level that lies clear of the other bands, so no split-off energy is given.", "Spins at the valence edge: the band's two branches lie 8.4 meV apart. The edge lies 0.068 Å⁻¹ from Γ, where time reversal makes them meet, and 1.8 meV higher than the band there. Near Γ they part by 2αk, with a linear coefficient α of 0.06 eV Å along [0 1 0] and next to nothing across it. The spins keep mostly to one axis, along [0 1 0]. Their component along it makes up 97% of their squared length, with each direction of k weighted by its splitting squared. Rashba's pattern makes up 0% of the spins' squared length, with the same weights.", "Spins at the conduction edge: the band's two branches lie 121 meV apart. The edge lies 0.132 Å⁻¹ from the zone-boundary point k = (0.5, 0, 0), where time reversal makes them meet, and 118 meV lower than the band there. Near that point they part by 2αk, with a linear coefficient α of 1.73 eV Å along [1 0 0] and next to nothing across it. The two branches carry next to no spin. What they have is about 2% of a full spin, and its share on one axis, 100%, doesn't count.", "The remaining notes are on the crystal's structure and ground state.", "The ground state's band edges weren't searched for again with spin–orbit coupling, so its gap with that may be too wide."]}, "run_times": {"this_property": ["r²SCAN+SOC single point with band energies (28 atoms, 36 k-points, with a search for the band edges over many further k-points): 7.8 min on 16 vCPUs (AMD EPYC)."]}}